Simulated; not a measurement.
{"formula": "Pd8Se2S", "space_group": "C2/m", "property": "electric field gradients and quadrupole couplings", "method": {"name": "r²SCAN", "program": "dft", "known_error": "In our tests on 74 crystals, 83 quadrupole couplings of various elements lay typically 10% from the measured ones, and within 25% four times in five, though small ones can be far off."}, "notes": ["The gradients are for atoms at rest. Vzz is the tensor's principal value of largest size. A coupling is the size of eQVzz/h, for the isotope's tabulated quadrupole moment Q (Stone, IAEA, INDC(NDS)-0833, 2021). A site's number counts its element's sites in the structure's order."], "caution": "Some of these results are doubtful; see the notes after them.", "values": {"sites": {"Pd1": {"Vzz_1e21_V_per_m2": null}, "Pd2": {"Vzz_1e21_V_per_m2": null}, "Pd3": {"Vzz_1e21_V_per_m2": null}, "Pd4": {"Vzz_1e21_V_per_m2": null}, "Se": {"Vzz_1e21_V_per_m2": 4.1, "asymmetry": 0.95}, "S": {"Vzz_1e21_V_per_m2": -2.79, "asymmetry": 0.29, "Vzz_axis": "at 86° to its shortest bond (to Pd)", "isotope": "33S", "quadrupole_coupling_size_MHz": 4.69, "highest_NQR_line_MHz": 2.38}}}, "structure": {"cell": {"a": 14.191, "b": 4.177, "c": 6.378, "beta": 113.49}, "sites": [["Pd", "4i", 0.0824, 0, 0.4278], ["Pd", "4i", 0.1749, 0, 0.974], ["Pd", "4i", 0.3035, 0, 0.6925], ["Pd", "4i", 0.4641, 0, 0.1692], ["Se", "4i", 0.3321, 0, 0.335], ["S", "2a", 0, 0, 0]], "relaxed_in": "r²SCAN", "starting_structure": "a calculated one from the Alexandria database"}, "ground_state": {"method": "r²SCAN", "program": "dft", "energy_above_hull_meV_per_atom": 114, "magnetic_order": "none"}, "notes_on_the_results": {"notes": ["In 10²¹ V/m², Vzz comes out as −6.02 (asymmetry 0.26) at Pd1, +3.04 (asymmetry 0.30) at Pd2, +2.75 (asymmetry 0.47) at Pd3 and −3.06 (asymmetry 0.38) at Pd4. That isn't given as a value, since it's what is left of large parts that cancel, on which our codes have disagreed.", "By Löwdin's projections, S's p orbital along the axis of Vzz holds 1.48 electrons, and the two across it 1.43 each on average. These counts move charge from anions to cations, so they compare only between sites with like neighbours, and to about 0.03 electron. In our tests an imbalance of under 0.2 electron followed the gradient poorly.", "At Se, a coarser mesh of k-points may change the gradient by up to a quarter, or by 0.04 × 10²¹ V/m² where it is small.", "Where the asymmetry is near 1, Vzz's sign and axis say little."]}, "run_times": {"this_property": ["r²SCAN single point with electric field gradients, 2 runs (11 atoms): 20 s (512 k-points) and 36 s (1,125 k-points) on 16 vCPUs (Intel Xeon).", "r²SCAN single point (11 atoms, 512 k-points): 39 s on 16 vCPUs (Intel Xeon).", "Together these used 25 vCPU-minutes."]}}